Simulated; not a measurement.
{"material": "amorphous Sb₃₁As₅Te₆₄", "family": "selector and phase-change alloys", "design": {"base": "Te", "second": "Sb", "second_percent": 31, "third": "As", "third_percent": 5, "fourth": null, "fourth_percent": 0}, "nominal_atomic_percent": {"As": 5.0, "Sb": 31.0, "Te": 64.0}, "method": "One cell of this glass, which learned potentials quenched from the melt and DFT then relaxed. One cell's values scatter about the glass's. The melts were cooled under a load, which was chosen to bring six trial glasses near their measured densities. So fast a quench leaves more disorder than a real glass has, and the composition may really crystallise or unmix. VASP then calculated the cells in r²SCAN+rVV10 at one k-point, without spin. A cell counts as relaxed if no force is over 0.15 eV/Å. A learned potential proposes how the ions follow a strain or a field, and directions in which it slides are pinned. That can leave one cell's modulus a fifth too high. The moduli are Voigt's averages, an upper bound. Neighbours are counted within 0.4 Å of the sum of their covalent radii but not across four-membered rings, and their means are over the atoms. The mean bond length averages each kind of bond's median. The formation energy is from the elements' crystals and molecules, whose runs had their own cutoff and k-meshes, with no correction. The electrons' responses are plain r²SCAN's. The spectrum is of independent electrons on a finer mesh, with the empty bands raised by HSE06's shift. Tauc's line is fitted where α is 100,000 to 400,000 per cm. The index is at 1550 nm, from that spectrum alone. The index leaves out the defects' absorption, below the Tauc gap or under 0.25 eV in r²SCAN. A nearly gapless cell's index can be a fifth from the others'.", "check_against_measurements": {"summary": "Against measurements on chalcogenide films and glasses, this method's mean error, and its root-mean-square error in a change, were: density 3% low and 4% (32 cases, and 1 with no value); Young's modulus 14% low and 20% (32 cases); index 7% high and 11% (18 cases); dielectric constant κ 4% high and 24% (8 cases, and 2 with no value); Tauc gap 22% low and 29% (27 cases). Over amorphous materials of all sorts, they were 1% high and 2% for 50 bond lengths, and 1% high and 13% for 53 coordination numbers. Between like materials the Tauc gap did no better than predicting no change. There were too few cases to judge dielectric constant κ. No formation energy or thermal conductivity was compared.", "properties": {"density": {"bar": "met", "least_change_taken_as_resolved": "10%"}, "Young's modulus": {"bar": "missed, with an error in a change of 20%, against a bar of 13% and 44% for predicting no change", "least_change_taken_as_resolved": "22%"}, "refractive index": {"bar": "missed, with an error in a change of 11%, against a bar of 3.5% and 22% for predicting no change", "least_change_taken_as_resolved": "13%"}, "mean bond length": {"bar": "missed, with an error in a change of 2.7% among films, against a bar of 2% and 22% for predicting no change", "least_change_taken_as_resolved": "4%"}, "mean coordination number": {"bar": "missed, with an error in a change of 13% (15% among films), against a bar of 10% and 69% for predicting no change", "least_change_taken_as_resolved": "17%"}}, "failed": {"Tauc gap, between like materials": "an error in a change of 29%, against a bar of 9% and 24% for predicting no change"}}, "atoms_in_the_cell": {"As": 5, "Sb": 31, "Te": 64}, "density_g_per_cm3": 5.86, "youngs_modulus_gpa": 21.738, "mean_coordination": 2.62, "mean_bond_length_angstrom": 2.867, "formation_energy_ev_per_atom": 0.016, "bulk_modulus_gpa": 18.699, "shear_modulus_gpa": 8.321, "failures": [], "structure_from_the_learned_potential": {"cubic_cell_side_angstrom": 14.973, "positions_angstrom": {"As": [[7.58, 14.106, 2.388], [12.268, 14.602, 12.353], [8.871, 8.02, 13.929], [7.924, 10.292, 13.673], [7.889, 13.378, 0.092]], "Sb": [[13.667, 2.319, 9.477], [4.193, 14.656, 8.702], [11.011, 13.122, 10.394], [0.865, 6.064, 8.485], [8.573, 8.587, 9.753], [13.328, 8.967, 13.361], [4.9, 1.219, 3.726], [6.776, 4.69, 14.538], [7.143, 8.453, 5.835], [12.502, 11.14, 3.078], [5.524, 8.525, 2.05], [14.228, 13.449, 8.59], [1.614, 3.83, 4.833], [11.434, 7.595, 1.85], [10.069, 2.312, 1.279], [6.265, 3.545, 9.888], [8.781, 1.869, 4.682], [2.948, 8.282, 5.235], [5.718, 12.22, 2.985], [4.32, 8.261, 8.934], [13.785, 7.145, 5.139], [14.256, 14.849, 1.1], [4.344, 13.335, 12.624], [9.521, 2.353, 11.91], [1.072, 5.132, 12.463], [4.725, 7.874, 13.194], [12.739, 9.568, 9.169], [14.144, 4.313, 1.484], [11.64, 0.261, 6.322], [6.797, 12.256, 9.345], [9.595, 12.852, 3.512]], "Te": [[4.53, 10.172, 6.814], [5.659, 10.801, 14.968], [14.406, 0.724, 6.753], [7.847, 4.521, 3.745], [13.972, 4.766, 6.836], [11.652, 5.844, 10.472], [1.481, 3.382, 9.861], [5.303, 6.745, 4.434], [3.667, 5.873, 11.457], [7.767, 10.115, 3.49], [8.668, 13.843, 6.071], [5.83, 13.633, 5.627], [2.131, 10.914, 10.098], [13.907, 7.482, 10.949], [11.851, 5.115, 3.122], [10.705, 7.597, 8.052], [10.913, 0.766, 9.144], [8.362, 13.45, 11.414], [3.406, 0.656, 11.191], [14.603, 0.104, 11.056], [1.951, 3.679, 14.707], [9.602, 4.252, 14.052], [3.167, 9.971, 2.821], [11.278, 9.76, 5.226], [3.653, 3.606, 2.897], [9.82, 11.305, 0.19], [1.778, 12.478, 7.759], [12.221, 11.818, 7.052], [2.304, 9.514, 13.225], [12.71, 3.604, 11.939], [6.939, 2.494, 1.511], [9.024, 4.104, 9.601], [3.734, 14.356, 1.747], [6.692, 6.796, 8.413], [12.227, 6.557, 14.323], [14.525, 12.369, 4.56], [12.735, 2.301, 14.913], [14.615, 2.289, 3.391], [4.098, 6.389, 0.525], [0.222, 8.768, 7.049], [14.002, 8.927, 2.197], [5.392, 0.191, 14.601], [2.72, 14.902, 5.094], [0.78, 7.526, 14.348], [5.793, 10.079, 10.853], [9.712, 0.214, 14.357], [3.315, 5.792, 7.157], [1.305, 0.718, 14.15], [11.064, 10.128, 11.538], [10.895, 2.979, 6.105], [2.738, 1.693, 7.385], [13.169, 12.947, 14.186], [6.589, 2.904, 6.175], [0.813, 12.508, 2.071], [8.164, 6.781, 1.206], [9.271, 6.476, 5.285], [8.687, 10.757, 7.906], [14.476, 11.232, 10.958], [6.664, 2.262, 12.364], [11.497, 0.019, 3.14], [1.804, 12.849, 13.728], [6.779, 1.084, 8.492], [7.448, 6.655, 12.22], [1.058, 6.256, 3.504]]}}, "structure_relaxed_by_dft": {"cubic_cell_side_angstrom": 15.168, "positions_angstrom": {"As": [[7.675, 14.282, 2.418], [12.315, 14.674, 12.545], [8.911, 8.109, 14.092], [8.029, 10.411, 13.857], [7.951, 13.499, 0.118]], "Sb": [[13.754, 2.331, 9.858], [4.332, 14.798, 8.785], [11.092, 13.114, 10.562], [0.867, 6.336, 8.557], [8.69, 8.594, 9.753], [13.59, 9.174, 13.509], [4.913, 1.154, 3.84], [6.905, 4.68, 14.768], [7.148, 8.637, 5.799], [12.646, 11.289, 3.265], [5.466, 8.65, 2.008], [14.45, 13.672, 8.805], [1.553, 3.757, 4.843], [11.605, 7.768, 1.907], [10.1, 2.326, 1.099], [6.325, 3.622, 10.02], [8.986, 1.985, 4.726], [3.002, 8.372, 5.267], [5.833, 12.383, 3.03], [4.432, 8.259, 9.014], [13.963, 7.171, 5.174], [14.347, 14.996, 1.063], [4.522, 13.503, 12.822], [9.561, 2.442, 12.04], [1.261, 4.936, 12.602], [4.722, 7.671, 13.353], [12.98, 9.604, 9.328], [14.357, 4.431, 1.461], [11.842, 0.431, 6.64], [6.868, 12.266, 9.389], [9.765, 13.098, 3.48]], "Te": [[4.495, 10.251, 6.931], [5.79, 11.017, 15.148], [14.587, 0.945, 7.157], [8.026, 4.664, 3.813], [14.206, 4.874, 6.991], [11.639, 6.095, 10.747], [1.399, 3.456, 10.151], [5.333, 6.863, 4.394], [3.733, 5.836, 11.451], [7.726, 10.132, 3.337], [8.811, 14.127, 6.084], [6.085, 13.618, 5.727], [2.128, 10.96, 10.208], [14.085, 7.454, 11.246], [12.094, 5.233, 3.063], [10.893, 7.322, 8.287], [11.076, 0.781, 9.386], [8.424, 13.571, 11.426], [3.427, 0.5, 11.29], [14.708, 0.046, 11.306], [2.4, 3.426, 14.793], [9.73, 4.391, 14.145], [3.21, 10.135, 2.855], [11.373, 9.909, 5.428], [3.778, 3.652, 3.085], [9.89, 11.468, 0.205], [1.756, 12.741, 7.899], [12.414, 11.854, 7.248], [2.618, 10.118, 13.154], [12.942, 3.705, 12.425], [7.086, 2.562, 1.582], [9.098, 4.183, 9.766], [3.768, 14.595, 1.758], [6.79, 6.808, 8.359], [12.576, 6.775, 14.617], [14.543, 12.556, 4.897], [12.96, 2.359, 14.947], [14.756, 2.311, 3.312], [4.029, 6.104, 0.41], [0.233, 8.837, 7.062], [14.166, 9.043, 2.458], [5.463, 0.214, 14.84], [2.551, 0.204, 5.147], [1.0, 8.327, 14.49], [5.937, 10.095, 10.934], [9.697, 0.186, 14.422], [3.327, 5.9, 7.244], [1.236, 0.723, 14.325], [11.121, 10.215, 11.518], [11.1, 3.099, 6.171], [2.922, 1.69, 7.456], [13.273, 13.059, 14.366], [6.803, 3.04, 6.194], [0.644, 12.861, 2.353], [8.244, 6.868, 1.175], [9.389, 6.855, 5.09], [8.778, 10.796, 7.923], [14.687, 11.372, 11.045], [6.753, 2.258, 12.472], [11.577, 0.07, 3.078], [2.043, 12.914, 14.011], [6.854, 1.215, 8.545], [7.354, 6.78, 12.416], [1.045, 6.244, 3.536]]}}, "run_times": ["melt and quench on a learned NEP in LAMMPS, and an anneal on PET-MAD-S 1.6, 6 runs (100 atoms): 632 to 905 s each on 4 vCPUs (Intel Xeon).", "r²SCAN+rVV10 relaxation in VASP, 6 runs (100 atoms): 872 to 2,457 s each on 16 vCPUs (AMD EPYC, Intel Xeon).", "r²SCAN response to a field in VASP, with no result, 3 runs: 99 to 125 s each on 16 vCPUs (AMD EPYC).", "r²SCAN+rVV10 elastic constants in VASP, 5 runs (100 atoms): 1,282 to 1,897 s each on 16 vCPUs (AMD EPYC, Intel Xeon).", "HSE06 levels in VASP, 4 runs (100 atoms): 160 to 280 s each on 16 vCPUs (AMD EPYC, Intel Xeon).", "r²SCAN optical spectrum in VASP, 4 runs (100 atoms): 731 to 838 s each on 16 vCPUs (AMD EPYC).", "r²SCAN response to a field in VASP (100 atoms): 21,191 s on 16 vCPUs (AMD EPYC).", "r²SCAN+rVV10 elastic constants in VASP, with no result: 454 s on 16 vCPUs (AMD EPYC)."]}